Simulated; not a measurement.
{"formula": "Ta4W3Mo", "space_group": "Pmmm", "property": "electric field gradients and quadrupole couplings", "method": {"name": "r²SCAN", "program": "dft", "known_error": "In our tests on 74 crystals, 83 quadrupole couplings of various elements lay typically 10% from the measured ones, and within 25% four times in five, though small ones can be far off."}, "notes": ["The gradients are for atoms at rest. Vzz is the tensor's principal value of largest size. A coupling is the size of eQVzz/h, for the isotope's tabulated quadrupole moment Q (Stone, IAEA, INDC(NDS)-0833, 2021). A site's number counts its element's sites in the structure's order.", "Spin–orbit coupling is left out, which can move the gradients at and beside Ta and W. In our tests it moved some heavy elements' by next to nothing, and Bi's in Bi₂Se₃ by over half.", "We haven't compared a gradient at W1 with measurement, so the known error doesn't cover it."], "caution": "Some of these results are doubtful; see the notes after them.", "structure": {"cell": {"a": 3.231, "b": 4.558, "c": 9.11}, "sites": [["Ta", "1a", 0, 0, 0], ["Ta", "1c", 0, 0, 0.5], ["Ta", "2r", 0, 0.5, 0.2511], ["W", "1f", 0.5, 0.5, 0], ["W", "2s", 0.5, 0, 0.2493], ["Mo", "1h", 0.5, 0.5, 0.5]], "relaxed_in": "r²SCAN", "starting_structure": "a calculated one from the Alexandria database"}, "values": {"sites": {"Ta1": {"Vzz_1e21_V_per_m2": null}, "Ta2": {"Vzz_1e21_V_per_m2": -4.26, "asymmetry": 0.61, "isotope": "181Ta", "quadrupole_coupling_size_MHz": 327, "highest_NQR_line_MHz": 67.3}, "Ta3": {"Vzz_1e21_V_per_m2": null}, "W1": {"Vzz_1e21_V_per_m2": -0.52, "asymmetry": 0.3}, "W2": {"Vzz_1e21_V_per_m2": null}, "Mo": {"Vzz_1e21_V_per_m2": 0.81, "asymmetry": 0.05, "Vzz_axis": "along a", "isotope": "95Mo", "quadrupole_coupling_size_MHz": 0.43, "highest_NQR_line_MHz": 0.129}}}, "ground_state": {"method": "r²SCAN", "program": "dft", "energy_above_hull_meV_per_atom": 12, "magnetic_order": "none"}, "notes_on_the_results": {"notes": ["In 10²¹ V/m², Vzz comes out as +0.47 (asymmetry 0.08) at Ta1, −2.26 (asymmetry 0.75) at Ta3 and −0.22 (asymmetry 0.05) at W2. That isn't given as a value, since it changes much with the k-points.", "At Mo, a coarser mesh of k-points changes the gradient by 6%.", "By Löwdin's projections, Mo's d orbitals hold 5.40 electrons, and dxy + dx²−y² − (dxz + dyz)/2 − dz² is −0.02, with z along the axis of Vzz. These counts move charge from anions to cations, so they compare only between sites with like neighbours, and to about 0.03 electron. A positive imbalance makes Vzz more positive, but uneven p orbitals, which aren't counted, often outweigh it.", "At Ta2 and W1, a coarser mesh of k-points may change the gradient by up to a quarter, or by 0.04 × 10²¹ V/m² where it is small."]}, "run_times": {"this_property": ["r²SCAN single point with electric field gradients, 2 runs (8 atoms): 10 s (1,400 k-points) and 22 s (2,940 k-points) on 16 vCPUs (AMD EPYC).", "r²SCAN single point (8 atoms, 640 k-points): 30 s on 4 vCPUs (AMD EPYC).", "Together these used 11 vCPU-minutes."]}}